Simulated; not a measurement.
{"formula": "Mn12SiP3", "space_group": "P1", "property": "altermagnetism and spin splitting", "method": {"name": "r²SCAN", "program": "dft", "known_error": "Its classing of a given order agreed with a second analysis for all 137 antiferromagnets in our tests, so it is as sure as the calculated order and structure."}, "notes": ["The remaining notes are on the crystal's structure and ground state.", "r²SCAN can give a metal moments that are too large, or that the real one lacks, and can choose the wrong order.", "r²SCAN's large moments on Mn made several metals' volumes over 5% too large in our tests."], "caution": "The crystal's structure or ground state is in some doubt; see the notes after the results.", "structure": {"cell": {"a": 4.722, "b": 7.069, "c": 7.102, "alpha": 83.6, "beta": 70.79, "gamma": 70.12}, "sites": [["Mn", "1a", 0, 0, 0], ["Mn", "1a", 0.0077, 0.2901, 0.224], ["Mn", "1a", 0.1249, 0.1424, 0.5841], ["Mn", "1a", 0.2855, 0.7688, 0.6362], ["Mn", "1a", 0.3172, 0.5706, 0.281], ["Mn", "1a", 0.4294, 0.9199, 0.2203], ["Mn", "1a", 0.5502, 0.347, 0.5618], ["Mn", "1a", 0.5936, 0.3537, 0.9428], ["Mn", "1a", 0.6454, 0.9815, 0.7988], ["Mn", "1a", 0.8507, 0.9333, 0.4216], ["Mn", "1a", 0.8902, 0.5694, 0.6558], ["Mn", "1a", 0.9452, 0.6295, 1.0041], ["Si", "1a", 0.1617, 0.2936, 0.8573], ["P", "1a", 0.4362, 0.7155, 0.9501], ["P", "1a", 0.5351, 0.2032, 0.2666], ["P", "1a", 0.7429, 0.6253, 0.3634]], "relaxed_in": "r²SCAN", "starting_structure": "a calculated one from the Materials Project"}, "values": {"is_altermagnet": false, "largest_spin_moment_within_a_sphere_μB": 3.39}, "ground_state": {"method": "r²SCAN", "program": "dft", "energy_above_hull_meV_per_atom": 44, "magnetic_order": "antiferromagnetic"}, "notes_on_the_results": {"notes": ["In the calculated order, spins are opposed in all of the Mn3–Mn4 pairs at 2.51 Å and in all of the Mn10–Mn9 pairs at 2.55 Å. An element's sites are numbered as they come in the structure. The real crystal's pattern can be another.", "It isn't an altermagnet, since a translation takes one spin's atoms to the other's, which makes the two spins' bands the same at every k-point. None of the orders that were searched is one.", "The remaining notes are on the crystal's structure and ground state.", "A non-collinear magnetic order, of which none was calculated, is likely to be lower."]}}